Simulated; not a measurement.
{"formula": "CoIr2Ge4", "space_group": "C2/m", "property": "electric field gradients and quadrupole couplings", "method": {"name": "r²SCAN", "program": "dft", "known_error": "These runs use's own PAW data, which differ from the ground state's."}, "notes": ["The gradients are for atoms at rest. Vzz is the tensor's principal value of largest size. A coupling is the size of eQVzz/h, for the isotope's tabulated quadrupole moment Q (Stone, IAEA, INDC(NDS)-0833, 2021). A site's number counts its element's sites in the structure's order.", "Spin–orbit coupling is left out, which can move the gradients at and beside Ir. In our tests it moved some heavy elements' by next to nothing, and Bi's in Bi₂Se₃ by over half.", "The remaining notes are on the crystal's structure and ground state.", "r²SCAN puts the magnetic metals Cr, Fe and Co too low in energy beside many of their compounds, so one that has been made can seem unstable, most of all where that element is among its competing phases."], "caution": "Some of these results are doubtful; see the notes after them.", "values": {"sites": {"Co": {"Vzz_1e21_V_per_m2": -1.89, "asymmetry": 0.61, "isotope": "59Co", "quadrupole_coupling_size_MHz": 19.2, "highest_NQR_line_MHz": 3.96}, "Ir": {"Vzz_1e21_V_per_m2": 18.1, "asymmetry": 0.32, "Vzz_axis": "along b", "isotope": "191Ir", "quadrupole_coupling_size_MHz": 358, "highest_NQR_line_MHz": 182}, "Ge1": {"Vzz_1e21_V_per_m2": -14.8, "asymmetry": 0.63, "isotope": "73Ge", "quadrupole_coupling_size_MHz": 70.0, "highest_NQR_line_MHz": 11.3}, "Ge2": {"Vzz_1e21_V_per_m2": 14.8, "asymmetry": 0.79, "isotope": "73Ge", "quadrupole_coupling_size_MHz": 70.3, "highest_NQR_line_MHz": 11.1}}}, "structure": {"cell": {"a": 11.805, "b": 3.487, "c": 6.154, "beta": 115.71}, "sites": [["Co", "2a", 0, 0, 0], ["Ir", "4i", 0.2549, 0, 0.3057], ["Ge", "4i", 0.1502, 0, 0.8446], ["Ge", "4i", 0.411, 0, 0.7195]], "relaxed_in": "r²SCAN", "starting_structure": "a calculated one from the Alexandria database"}, "ground_state": {"method": "r²SCAN", "program": "dft", "energy_above_hull_meV_per_atom": 61, "magnetic_order": "none"}, "notes_on_the_results": {"notes": ["By Löwdin's projections in the DFT code, Ir's d orbitals hold 8.08 electrons, and dxy + dx²−y² − (dxz + dyz)/2 − dz² is −0.07, with z along the axis of Vzz. These counts move charge from anions to cations, so they compare only between sites with like neighbours, and to about 0.03 electron. A positive imbalance makes Vzz more positive, but uneven p orbitals, which aren't counted, often outweigh it.", "The gradient at Ir is less sure than the known error says.", "At Co, Ge1 and Ge2, a coarser mesh of k-points may change the gradient by up to a quarter, or by 0.04 × 10²¹ V/m² where it is small."]}, "run_times": {"this_property": ["r²SCAN single point with electric field gradients (7 atoms, 3,900 k-points): 32 s on 16 vCPUs (Intel Xeon).", "r²SCAN single point with electric field gradients on a coarser k-mesh as a check (7 atoms, 1,620 k-points): 71 s on 4 vCPUs (Intel Xeon).", "r²SCAN single point (7 atoms, 784 k-points): 14 s on 16 vCPUs (AMD EPYC).", "Together these used 17 vCPU-minutes."]}}